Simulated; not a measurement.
{"step": "CH3C(CH2)(CH3)N* → CH3C(CH2)CH3* + N*", "face": "ε-TaN(10-11)", "about": "Part of a network of reactions for the thermal atomic layer deposition of TaN on itself. The slab was cut from the crystal at rev-vdW-DF2's lattice (a = 5.210, c = 2.913 Å), and is 9.2 Å thick, with its lowest 58% of atoms held and N outermost. In rev-vdW-DF2 it had the lowest surface energy of 12 endings with the film's own formula, of 4 low-index faces that aren't polar, each in its smallest cell. In rev-vdW-DF2's tests of this slab with Cl, CO and an adatom, a finer k-mesh than the energies' moved an energy of adsorption by up to 0.02 eV (0.7%), a wider cell (where the site was the same) by 0.006 eV (0.3%), and more held layers by 0.03 eV (1.1%), where the percentages are of those energies' mean size. Vibrations are taken on a rigid slab, so by the reduced mass the stretch of a bond to one of its N, other than H's, can be a quarter or more too low. The film is taken to be this form of the crystal, though it may grow in another, or be amorphous.", "method": "Plane-wave PAW DFT in our DFT code. rev-vdW-DF2 made the structures and vibrations, from starts that learned potentials proposed, and r²SCAN+rVV10, optB88-vdW and RPBE are single points on those structures. optB88-vdW is close kin to rev-vdW-DF2, so their agreement shows little, and RPBE has no dispersion, so it binds large fragments too weakly. A star marks what is adsorbed. Each fragment is alone in its cell on a clean face, where a film that grows is crowded and rough. Energies are electronic, with no zero-point energy unless they say so. The slab is Ta48N48, with its lowest 56 atoms held, in a cell of 1.12 nm² by 27.5 Å, with a dipole correction. Its k-mesh is 2×2 shifted for structures and 3×3 shifted for energies, which are extrapolated from a Gaussian smearing of 0.2 eV. Each energy had a search for lower electronic states. rev-vdW-DF2's also tested for a magnet, and the other methods have spin only where it found one. Wavenumbers are with the slab held still, so by the reduced mass the stretch of a bond to one of its atoms is too low, by up to about half where that atom is much the lighter. Reactants and products are each at their lowest found, and apart, from runs that aren't among those timed here. Atoms count as bonded within 1.22 times the sum of their covalent radii plus 0.1 Å, and hollows of different stacking aren't told apart.", "search": "The learned potential PET-MAD began 18 scans and 40 guesses with the bonds half made, and refined the lowest, which it also tried at 24 other places. Another learned potential climbed from 32 copies of the lowest tops. DFT tried 2 of the lowest paths, and a lower one may exist. Moves between sites and conformers are taken to be faster than the step. One calculator jumped between all these structures, which is the likely cause of any warning on its trajectory's energy.", "known_errors": ["Against 15 barriers of small molecules on Ru, Rh, Ir and NiAl, derived from measurements (three are those of functionals that match molecular beams, one of them RPBE), the mean absolute error was 0.41 eV (46% of the mean size) in rev-vdW-DF2, 0.50 (55%) in r²SCAN+rVV10, 0.35 (39%) in optB88-vdW and 0.16 (18%) in RPBE. On average rev-vdW-DF2 put the 7 from the gas 0.56 eV (77%) too low, the 5 splittings on the surface 0.29 eV (31%) too low and the 3 recombinations 0.28 eV (22%) too high. In rev-vdW-DF2, 29 differences between them of over 0.2 eV (0.87 on average) were 58% off, and 86% had the right sign. So rev-vdW-DF2 missed our pass mark (0.2 eV and 25%, with differences under 50% off and 85% right in sign). RPBE met it. Trends between faces are barely tested. No measured case had a halogen, a precursor or a large ligand, or was on Mo or a silicide.", "A random 162 steps were searched again on PET-MAD alone, about three times as hard and from another seed. In rev-vdW-DF2 its top was over 0.1 eV lower (about 14% of a typical barrier) in 24, and that much higher in 11. Only 10 of the lower ones were converged saddles that lead to the products, and those were at most 0.5 eV lower.", "As a test of the program alone, VASP made r²SCAN+rVV10 single points on the same structures for 1099 steps of smaller fragments without spin. Its barriers differed from our DFT code's by a mean 0.004 eV (0.6% of their mean size), and by at most 0.03."], "outcome": "The top is a saddle that was converged on DFT's forces, with a negative curvature along its mode. DFT relaxations from its two sides gave the structures before and after it. Those could stop at 0.05 eV/Å, so either may be a shelf and no true minimum.", "top_above_the_reactants_eV": {"rev-vdW-DF2": 0.71, "r²SCAN+rVV10": 0.76, "optB88-vdW": 0.66, "RPBE": 0.6, "range": "0.16 eV, 23% of their mean size (0.10 eV without RPBE)"}, "reaction_energy_eV": {"rev-vdW-DF2": -0.39, "r²SCAN+rVV10": -0.48, "optB88-vdW": -0.35, "RPBE": -0.23, "range": "0.25 eV, 69% of their mean size (0.13 eV without RPBE)", "signs": "agree"}, "rates": {"about": "By transition-state theory, at kT/h over the highest in free energy of the top and the two sides, with no tunnelling, diffusion or count of equivalent paths. Where two fragments meet, a constant is per site, and is to be multiplied by both coverages. The adsorbate's atoms vibrate harmonically on a rigid slab, with imaginary modes and those under 50 cm⁻¹ raised to that, which understates the entropy of what is loosely bound.", "°C": [200, 300, 400], "forward": {"rev-vdW-DF2_zero_point_change_to_the_top_eV": -0.06, "rev-vdW-DF2_prefactor_over_the_top_at_300_°C_per_s": "1.6e+13", "log10_rate_constant_per_s": {"rev-vdW-DF2": [6.2, 7.5, 8.4], "r²SCAN+rVV10": [5.6, 7.0, 8.0], "optB88-vdW": [6.7, 7.9, 8.7], "RPBE": [7.3, 8.4, 9.2], "range": [1.7, 1.4, 1.2], "range_without_RPBE": [1.1, 0.9, 0.7]}}, "backward": {"rev-vdW-DF2_zero_point_change_to_the_top_eV": 0.01, "rev-vdW-DF2_prefactor_over_the_top_at_300_°C_per_s": "1.3e+13", "log10_rate_constant_per_s": {"rev-vdW-DF2": [1.3, 3.4, 4.9], "r²SCAN+rVV10": [-0.2, 2.1, 3.8], "optB88-vdW": [2.3, 4.2, 5.6], "RPBE": [4.1, 5.8, 6.9], "range": [4.3, 3.7, 3.1], "range_without_RPBE": [2.5, 2.1, 1.8]}}}, "in_rev-vdW-DF2": {"apart": {"CH3C(CH2)(CH3)N*": "C to 1 Ta; N to 3 Ta", "CH3C(CH2)CH3*": "C to 2 Ta (×2); C to 1 Ta; H to 1 Ta", "N*": "N to 3 Ta"}, "along_the_path": {"before": {"eV_against_the_top_on_the_structures_mesh": -0.72, "parting_C4–N13_Å": 1.52, "bonded": "C to 1 Ta; N to 3 Ta"}, "top": {"eV_against_the_top_on_the_structures_mesh": 0.0, "parting_C4–N13_Å": 2.24, "bonded": "C to 1 Ta; N to 3 Ta"}, "after": {"eV_against_the_top_on_the_structures_mesh": -1.02, "parting_C4–N13_Å": 4.27, "bonded": "C to 2 Ta; C to 1 Ta; N to 3 Ta"}}, "at_the_top": {"bonds_to_the_slab_Å": {"C1–Ta(s)": [2.3], "N13–Ta(s)": [2.09, 2.21, 2.25]}, "own_bonds_Å": {"C1–C4": 1.44, "C4–C5": 1.5, "C4–C9": 1.5}, "bader_charge_e": -1.41, "bader_charges_e": {"C1": -0.34, "C4": 0.08, "C5": 0.03, "C9": 0.04, "N13": -1.35}, "work_function_eV": {"clean": 4.28, "with_it": 3.82}, "d_band_centre_of_the_bonded_atoms_when_clean_eV": 0.9, "largest_move_of_a_slab_atom_Å": 0.19, "wavenumbers_cm-1": "234i 75 137 155 181 215 245 264 317 328 405 419 451 554 668 787 846 897 967 990 1020 1043 1262 1278 1344 1356 1399 1412 1419 1440 1447 2904 2906 2912 2983 2991 3011 3033 3037", "structure_Å": "C1 0.00 0.00 1.74; H2 -1.00 -0.43 1.91; H3 0.82 -0.65 2.10; C4 0.14 1.37 2.15; C5 1.45 1.83 2.70; H6 1.50 2.93 2.77; H7 2.29 1.47 2.08; H8 1.57 1.41 3.71; C9 -1.08 2.05 2.71; H10 -1.21 1.69 3.75; H11 -0.98 3.14 2.73; H12 -2.00 1.79 2.17; N13 0.23 2.69 0.35; Ta(s) 0.53 -0.53 -0.43; Ta(s) 1.75 2.08 -1.20; Ta(s) -1.58 2.15 -0.80; Ta(s) 0.44 4.59 -0.49"}}, "run_times": ["a search for a fragment's poses with the learned potential PET-MAD (109 atoms): 890 s on 16 vCPUs (Intel Xeon).", "a search for a step's saddles with the learned potential PET-MAD (109 atoms): 672 s on 16 vCPUs (Intel Xeon).", "rev-vdW-DF2 search for a saddle and its ends in our DFT code, with the learned potential PET-MAD choosing the steps (109 atoms): 2,582 s on 16 vCPUs (Intel Xeon).", "rev-vdW-DF2 relaxation of a slab in our DFT code (96 atoms): 72 s on 16 vCPUs (AMD EPYC).", "rev-vdW-DF2 single point on a slab in our DFT code, with a search for lower electronic states, 3 runs (96 to 109 atoms): 88 to 674 s each on 16 vCPUs (AMD EPYC, Intel Xeon).", "r²SCAN+rVV10 single point on a slab in our DFT code, with a search for lower electronic states, 2 runs (96 to 109 atoms): 280 to 835 s each on 16 vCPUs (AMD EPYC).", "optB88-vdW single point on a slab in our DFT code, with a search for lower electronic states, 2 runs (96 to 109 atoms): 122 to 127 s each on 16 vCPUs (AMD EPYC, Intel Xeon).", "RPBE single point on a slab in our DFT code, with a search for lower electronic states, 2 runs (96 to 109 atoms): 103 to 151 s each on 16 vCPUs (Intel Xeon).", "searches for saddles and their ends with a learned potential, and not DFT (109 atoms): 18 s on one shared H100.", "rev-vdW-DF2 force constants of an adsorbate by finite differences in our DFT code, 3 runs (109 atoms): 821 to 2,774 s each on 16 vCPUs (AMD EPYC, Intel Xeon)."]}